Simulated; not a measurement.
{"formula": "LaIr2Ge2", "space_group": "P4/nmm", "property": "plasma frequency and Fermi velocity", "method": {"name": "r²SCAN", "program": "The DFT code and BoltzTraP2 26.3.1", "known_error": "In our tests on 28 metals, its plasma frequencies missed the measured ones by 13% in the median and were mostly too high, most of all in the magnets Fe and FeSn, at 1.7 and 2.6 times the measured."}, "notes": ["BoltzTraP2 interpolated the bands from 126 irreducible k-points. The sums over the Fermi surface are at 300 K, without spin–orbit coupling. The plasma frequency is Drude's, unscreened. All electrons are taken to have one mean free path λ, which isn't calculated. Correlations that make electrons heavier are left out."], "values": {"plasma_frequency_eV": 3.85, "rms_fermi_velocity_1e5_m_per_s": 4.54, "resistivity_times_mean_free_path_1e-16_ohm_m2": 16.1, "lowest_plasma_frequency_eV": 2.04, "highest_plasma_frequency_eV": 4.48, "resistivity_times_mean_free_path_along_best_axis_1e-16_ohm_m2": 12.2, "resistivity_times_mean_free_path_along_worst_axis_1e-16_ohm_m2": 44.6}, "structure": {"origin_choice": 2, "cell": {"a": 4.292, "c": 10.151}, "sites": [["La", "2c", 0.25, 0.25, 0.2562], ["Ir", "2a", 0.75, 0.25, 0], ["Ir", "2c", 0.25, 0.25, 0.6266], ["Ge", "2b", 0.75, 0.25, 0.5], ["Ge", "2c", 0.25, 0.25, 0.8706]], "relaxed_in": "r²SCAN", "starting_structure": "a calculated one from the Materials Project"}, "ground_state": {"method": "r²SCAN", "program": "dft", "energy_above_hull_meV_per_atom": 0, "magnetic_order": "none"}, "notes_on_the_results": {"notes": ["The plasma frequency is 4.48 eV in the ab plane and 2.04 along c, with a root mean square of 3.85.", "The resistivity times λ is 12.2 × 10⁻¹⁶ Ω m² in the ab plane and 44.6 along c, with a harmonic mean of 16.1."]}, "run_times": {"this_property": ["r²SCAN single point with band energies (10 atoms, 256 k-points, bands at 50 k-points): 24 s on 4 vCPUs (AMD EPYC).", "r²SCAN single point with band energies, 2 runs (10 atoms, 256 k-points): 10 s (bands at 126 k-points) and 18 s (bands at 320 k-points) on 16 vCPUs (AMD EPYC).", "BoltzTraP2, band interpolation and Boltzmann transport, 2 runs (10 atoms, 7 bands): 7 s (50 irreducible k-points) and 7 s (126 irreducible k-points) on 4 vCPUs (AMD EPYC).", "Together these used 10 vCPU-minutes."]}}